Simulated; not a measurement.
{"material": "amorphous SiO₂/largely crystalline HfO₂ with an oxide layer of 50% Be and 50% Ge", "family": "dipole layers between amorphous silica and largely crystalline hafnia", "design": {"dopant": "Be", "codopant": "Ge", "share": 50}, "added_cations_1e14_per_cm2": {"Be": 3.63, "Ge": 3.63}, "method": "Learned potentials made this structure. NEP89 quenched the two films, and PET-MAD relaxed them, and then, with every mass set to 25 u, melted the middle of the stack at 5000 K, held it at 3200 K for 4.5 ps, cooled it to 1400 K in 9 ps and then to 100 K, and relaxed it. r²SCAN at 500 eV (PAW, Γ point, dipole correction) then relaxed it for up to 12 steps, towards 0.12 eV/Å. Atoms tagged 0 stayed where the potentials put them, and those tagged 2 moved as one body. The undoped stacks' and crystalline oxides' values were calculated beforehand in the DFT code, with the same PAW files. A threshold shift is the vacuum step of a blank, which is the same stack with a layer of HfO₂, less this stack's.", "check_against_measurements": "This method missed its check: for six elements, differences between mean shifts were 0.32 V off, where 0.25 was allowed and predicting no change gives 0.44. That supports a large change's direction, and not its size. The other quantities are unchecked. No measured shift was compared for Be. No measured shift was compared for Ge.", "limits": "There is no silicon channel, gate metal or fixed charge, and the layer was put at the interface by hand. The potentials have no explicit long-range electrostatics. PET-MAD's energies favour large dipoles more than r²SCAN's do, so it probably exaggerates differences between layers. The slab's free faces can set its gap. The melt's height is fixed by an assumed volume for each oxide, which the added thickness mostly repeats.", "note": "This is one small glass. Its step scatters from glass to glass by 0.6 to 1.2 V, depending on the layer, so only the mean of many is a prediction. A state's shares are as the DFT code divides it among the atoms, and another division would give other shares.", "zero_of_the_shifts": "The blank only adds HfO₂ to HfO₂, which should shift nothing, yet its vacuum step lies 0.26 ± 0.05 V from that of the stack with no layer, for an unknown cause. So the zero of these shifts is unsure by about that much, and those from the blank were mostly more negative than the measured ones.", "threshold_shift_of_all_cells_V": {"mean": 0.158, "standard_error": 0.072, "cells": 126, "mean_from_the_stack_with_no_layer": 0.423}, "r2SCAN": {"vacuum_step_hafnia_less_silica_eV": -2.22, "slab_gap_eV": 3.99, "highest_filled_state_shares": {"O": 0.94, "Si": 0.01, "Hf": 0.01, "Ge": 0.03, "Be": 0.01}, "lowest_empty_state_shares": {"O": 0.47, "Si": 0.0, "Hf": 0.29, "Ge": 0.24, "Be": 0.0}, "threshold_shift_V": 0.758, "largest_force_left_eV_per_angstrom": 0.906, "dopants": {"Be": {"effective_coordination_number": 3.08, "oxygen_bond_angstrom": 1.576, "share_of_its_oxygens_on_Si": 0.42, "share_of_its_oxygens_on_Hf": 0.58}, "Ge": {"effective_coordination_number": 4.17, "oxygen_bond_angstrom": 1.77, "share_of_its_oxygens_on_Si": 0.21, "share_of_its_oxygens_on_Hf": 0.64}}, "Si_O_Si_bridges": 42, "oxygens_on_one_Si": 12, "O_O_bonds": 0}, "structure_from_the_learned_potentials": {"cell_angstrom": [10.5, 10.5, 28.0], "elements": "O Si O O O O O O O O O O O Si Si Si O O Si Si O O O O Si Si O Si Si O Si O Si O O O O Si O Si Si O O O Si O O O O O Si O O O O O O O Si O Si O Si O O Si Si Si Si O O O Hf O O Hf Hf O O O O O O O O O O O O Hf O O O Hf O Hf O O O O O O Hf O Hf O O Hf Hf Hf O O Hf O O O Hf Hf O O O O Hf O Hf Hf O Hf O Hf O Hf O O Hf Hf O O O Hf O O O Hf Ge Ge O O O Ge O Ge Be O O O O O O Be O Be O Be", "tags": "01100111000100001100110111110001100100111000001010010110000111100011001111121122222111212221111211212221112211212222112211212122112221122211121211111111111111111111", "positions_angstrom": [[9.02, 7.674, 6.003], [7.414, 9.807, 13.955], [3.559, 7.879, 10.352], [6.569, 7.898, 8.613], [5.704, 0.952, 7.655], [2.328, 8.805, 12.509], [8.134, 8.532, 14.688], [2.491, 1.772, 9.64], [7.184, 9.766, 6.065], [5.627, 4.313, 5.437], [6.888, 3.154, 7.322], [1.388, 3.516, 11.187], [9.786, 10.264, 5.963], [10.114, 6.482, 6.341], [3.222, 9.884, 6.283], [6.782, 3.162, 5.694], [9.971, 7.604, 12.77], [3.914, 5.23, 15.19], [4.653, 4.762, 6.703], [9.652, 3.538, 5.978], [5.871, 6.274, 10.41], [1.232, 6.644, 10.888], [3.261, 10.345, 7.835], [5.687, 2.668, 9.699], [4.896, 5.556, 11.47], [2.584, 6.67, 9.925], [2.023, 9.867, 10.133], [0.612, 6.419, 12.397], [9.175, 4.836, 8.6], [6.327, 1.685, 5.203], [5.993, 0.391, 6.131], [6.874, 10.081, 9.989], [3.104, 9.197, 11.159], [0.166, 2.249, 5.836], [3.303, 5.57, 6.278], [10.222, 5.061, 12.406], [5.41, 5.811, 7.669], [2.508, 6.942, 6.695], [4.499, 10.02, 11.36], [5.381, 2.658, 11.286], [7.699, 8.848, 9.292], [2.224, 7.022, 8.288], [3.272, 8.268, 6.203], [9.987, 6.098, 7.933], [8.67, 9.215, 6.494], [1.891, 0.118, 5.662], [8.556, 8.093, 10.417], [4.352, 3.371, 7.539], [6.226, 1.386, 11.849], [10.084, 5.055, 5.531], [0.534, 0.724, 6.365], [9.69, 4.243, 9.997], [1.067, 7.062, 5.984], [1.718, 1.197, 12.299], [5.663, 4.146, 11.83], [8.748, 9.251, 8.115], [8.274, 3.358, 5.122], [9.363, 3.619, 7.561], [5.638, 2.512, 8.128], [3.839, 2.482, 11.682], [6.104, 10.308, 11.398], [4.788, 6.324, 12.905], [10.315, 3.802, 11.398], [4.597, 10.316, 5.563], [0.81, 0.624, 7.995], [6.348, 6.304, 8.869], [2.345, 2.223, 11.191], [4.716, 6.492, 14.565], [2.168, 0.381, 8.885], [7.698, 5.417, 8.864], [6.91, 9.322, 12.453], [3.495, 5.408, 10.546], [1.942, 10.335, 18.748], [2.164, 8.681, 17.466], [7.234, 9.187, 19.307], [1.977, 0.934, 22.446], [1.92, 5.174, 18.6], [8.212, 4.227, 17.02], [3.726, 7.332, 22.877], [3.726, 10.139, 22.818], [7.225, 10.141, 22.826], [7.228, 2.083, 22.876], [3.727, 4.89, 22.823], [3.688, 3.808, 19.206], [0.055, 3.996, 15.806], [6.88, 6.331, 18.333], [8.967, 4.937, 20.87], [0.223, 9.043, 19.178], [8.975, 7.658, 21.062], [8.976, 0.936, 22.448], [5.475, 10.185, 20.864], [1.523, 6.144, 16.82], [2.4, 3.014, 14.433], [5.392, 5.1, 18.767], [3.694, 1.012, 19.167], [1.977, 6.184, 22.45], [5.937, 9.011, 17.047], [6.112, 6.646, 15.375], [8.966, 10.185, 20.864], [0.112, 3.803, 18.865], [7.224, 4.892, 22.831], [5.476, 4.936, 20.869], [5.478, 0.935, 22.449], [7.364, 3.844, 19.264], [7.365, 7.639, 16.55], [2.405, 0.002, 14.746], [3.726, 2.08, 22.876], [0.227, 3.521, 21.35], [8.921, 5.345, 18.721], [1.993, 4.831, 15.255], [1.974, 4.932, 20.867], [8.223, 3.218, 14.462], [3.728, 8.77, 21.347], [1.977, 2.406, 21.058], [5.477, 7.657, 21.064], [1.974, 10.181, 20.863], [3.766, 2.28, 17.667], [0.218, 7.817, 17.42], [0.224, 10.14, 22.815], [0.227, 7.332, 22.876], [3.73, 6.344, 18.47], [9.068, 6.632, 17.21], [0.227, 8.769, 21.346], [3.835, 8.934, 19.214], [7.227, 3.526, 21.353], [8.864, 10.432, 18.704], [7.228, 7.334, 22.878], [3.727, 3.521, 21.35], [8.983, 9.139, 17.23], [0.345, 2.432, 17.325], [0.228, 2.081, 22.875], [8.975, 6.186, 22.453], [5.479, 2.408, 21.064], [2.225, 3.705, 17.146], [2.103, 8.577, 14.447], [5.478, 6.185, 22.454], [8.977, 2.409, 21.062], [0.225, 4.89, 22.821], [8.836, 1.77, 17.312], [5.495, 10.19, 18.736], [6.986, 1.165, 18.728], [1.976, 7.655, 21.06], [6.187, 10.383, 14.755], [7.226, 8.775, 21.35], [1.77, 1.447, 14.053], [7.338, 2.703, 17.824], [0.11, 1.564, 14.724], [5.64, 3.391, 17.492], [0.194, 1.005, 18.83], [8.935, 4.545, 15.389], [0.259, 6.34, 19.02], [9.208, 1.979, 13.713], [5.533, 10.185, 16.058], [2.012, 1.231, 17.192], [3.836, 7.826, 14.902], [1.6, 6.292, 13.694], [9.571, 2.54, 12.089], [0.289, 8.126, 15.311], [4.903, 0.758, 16.957], [3.326, 7.868, 18.208], [8.836, 6.117, 14.75], [9.494, 7.585, 14.458], [8.513, 0.424, 13.557], [8.932, 8.069, 11.782]]}, "structure_after_r2SCAN": {"cell_angstrom": [10.5, 10.5, 28.0], "elements": "O Si O O O O O O O O O O O Si Si Si O O Si Si O O O O Si Si O Si Si O Si O Si O O O O Si O Si Si O O O Si O O O O O Si O O O O O O O Si O Si O Si O O Si Si Si Si O O O Hf O O Hf Hf O O O O O O O O O O O O Hf O O O Hf O Hf O O O O O O Hf O Hf O O Hf Hf Hf O O Hf O O O Hf Hf O O O O Hf O Hf Hf O Hf O Hf O Hf O O Hf Hf O O O Hf O O O Hf Ge Ge O O O Ge O Ge Be O O O O O O Be O Be O Be", "tags": "01100111000100001100110111110001100100111000001010010110000111100011001111121122222111212221111211212221112211212222112211212122112221122211121211111111111111111111", "positions_angstrom": [[9.02, 7.674, 6.003], [7.491, 10.022, 13.846], [3.641, 7.96, 10.277], [6.569, 7.898, 8.613], [5.704, 0.952, 7.655], [2.487, 8.948, 12.492], [7.966, 8.706, 14.645], [2.476, 1.816, 9.581], [7.184, 9.766, 6.065], [5.627, 4.313, 5.437], [6.888, 3.154, 7.322], [1.5, 3.66, 11.125], [9.786, 10.264, 5.963], [10.114, 6.482, 6.341], [3.222, 9.884, 6.283], [6.782, 3.162, 5.694], [9.823, 7.908, 12.568], [3.874, 5.404, 15.133], [4.653, 4.762, 6.703], [9.652, 3.538, 5.978], [5.87, 6.259, 10.406], [1.204, 6.91, 10.777], [3.261, 10.345, 7.835], [5.692, 2.73, 9.694], [4.901, 5.635, 11.518], [2.599, 6.779, 9.917], [2.093, 9.927, 10.169], [0.481, 6.761, 12.234], [9.175, 4.836, 8.6], [6.327, 1.685, 5.203], [5.993, 0.391, 6.131], [6.948, 10.158, 9.863], [3.239, 9.265, 11.128], [0.166, 2.249, 5.836], [3.303, 5.57, 6.278], [10.328, 5.264, 12.303], [5.41, 5.811, 7.669], [2.508, 6.942, 6.695], [4.674, 10.031, 11.34], [5.398, 2.692, 11.28], [7.709, 8.832, 9.259], [2.224, 7.022, 8.288], [3.272, 8.268, 6.203], [9.987, 6.098, 7.933], [8.67, 9.215, 6.494], [1.891, 0.118, 5.662], [8.505, 8.033, 10.371], [4.352, 3.371, 7.539], [6.352, 1.459, 11.782], [10.084, 5.055, 5.531], [0.534, 0.724, 6.365], [9.743, 4.279, 9.971], [1.067, 7.062, 5.984], [1.624, 1.342, 12.228], [5.569, 4.177, 11.88], [8.748, 9.251, 8.115], [8.274, 3.358, 5.122], [9.363, 3.619, 7.561], [5.638, 2.512, 8.128], [3.872, 2.369, 11.652], [6.249, 10.401, 11.282], [4.946, 6.448, 12.95], [10.434, 3.964, 11.359], [4.597, 10.316, 5.563], [0.81, 0.624, 7.995], [6.348, 6.304, 8.869], [2.36, 2.296, 11.121], [4.757, 6.664, 14.599], [2.168, 0.381, 8.885], [7.698, 5.417, 8.864], [7.261, 9.443, 12.272], [3.454, 5.539, 10.67], [1.89, 10.766, 18.231], [2.089, 9.102, 16.879], [7.104, 9.565, 18.696], [1.89, 1.415, 21.929], [1.84, 5.633, 18.162], [8.097, 4.677, 16.583], [3.639, 7.814, 22.361], [3.639, 10.621, 22.302], [7.138, 10.623, 22.309], [7.141, 2.564, 22.36], [3.64, 5.372, 22.307], [3.654, 4.315, 18.697], [-0.038, 4.397, 15.375], [6.93, 6.804, 18.238], [8.88, 5.418, 20.353], [0.211, 9.506, 18.701], [8.888, 8.14, 20.546], [8.889, 1.418, 21.932], [5.388, 10.666, 20.348], [1.453, 6.556, 16.382], [2.43, 3.256, 14.26], [5.316, 5.592, 18.204], [3.642, 1.517, 18.656], [1.89, 6.666, 21.934], [5.58, 9.486, 16.598], [6.032, 6.84, 15.622], [8.879, 10.667, 20.348], [0.01, 4.259, 18.428], [7.138, 5.374, 22.315], [5.389, 5.418, 20.352], [5.391, 1.417, 21.933], [7.285, 4.262, 18.784], [7.2, 8.208, 16.665], [2.506, 0.22, 14.572], [3.639, 2.562, 22.359], [0.14, 4.003, 20.834], [8.875, 5.746, 18.266], [1.914, 5.164, 14.888], [1.887, 5.414, 20.351], [8.137, 3.377, 14.236], [3.642, 9.252, 20.831], [1.89, 2.888, 20.542], [5.39, 8.139, 20.548], [1.887, 10.663, 20.346], [3.689, 2.785, 17.138], [0.103, 8.236, 17.022], [0.137, 10.622, 22.299], [0.14, 7.814, 22.359], [3.676, 6.84, 17.977], [8.961, 7.071, 16.756], [0.14, 9.251, 20.83], [3.687, 9.432, 18.691], [7.14, 4.008, 20.836], [8.778, 10.987, 18.239], [7.141, 7.816, 22.362], [3.64, 4.003, 20.833], [8.903, 9.626, 16.861], [0.298, 2.83, 16.835], [0.141, 2.563, 22.358], [8.888, 6.668, 21.937], [5.392, 2.89, 20.548], [2.05, 4.104, 16.794], [2.11, 8.773, 14.411], [5.391, 6.667, 21.938], [8.89, 2.891, 20.546], [0.138, 5.372, 22.305], [8.75, 2.222, 16.878], [5.35, 10.732, 18.221], [6.895, 1.617, 18.259], [1.89, 8.137, 20.544], [6.156, 10.71, 14.341], [7.139, 9.257, 20.834], [1.827, 1.662, 13.952], [7.246, 3.163, 17.34], [0.164, 1.864, 14.709], [5.574, 3.847, 16.998], [0.135, 1.448, 18.349], [8.809, 4.864, 14.945], [0.185, 6.797, 18.59], [9.244, 2.167, 13.645], [5.334, 10.643, 15.56], [1.971, 1.643, 16.717], [3.845, 7.988, 14.836], [1.531, 6.672, 13.512], [9.698, 2.707, 12.064], [0.144, 8.482, 14.984], [4.845, 1.314, 16.42], [3.302, 8.343, 17.627], [8.737, 6.339, 14.182], [9.337, 7.815, 14.235], [8.717, 0.539, 13.579], [8.564, 8.397, 11.795]]}, "run_times": ["melt and quench of 2 cells with the learned potential PET-MAD, 64 runs (164 atoms): 3,076 to 6,267 s each on 4 vCPUs (AMD EPYC).", "r²SCAN relaxation, 128 runs (164 atoms): 103 to 547 s each on 16 vCPUs (AMD EPYC, Intel Xeon).", "HSE06 single point, 4 runs (164 atoms): 415 to 1,285 s each on 16 vCPUs (AMD EPYC, Intel Xeon)."]}